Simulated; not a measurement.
{"formula": "Cu8Au2Ge", "space_group": "C2/m", "property": "relaxed structure and formation energy", "method": {"name": "r²SCAN", "program": "dft", "known_error": "On alloys and other crystals with few anions or none in our tests, it missed measured formation enthalpies by 0.05 eV per atom and volumes by 1.5% on average. Its competing phases and elements may have used any of our builds. Put on one zero, their energies agreed within 0.13 meV per atom in nine of ten, but about one magnetic run in fifty ended in another state."}, "notes": ["A learned potential took the relaxation's first steps, and DFT finished it. No distortion of lower symmetry was looked for, except any that an order of spins or orbitals brings, so the crystal may be unstable against one.", "The values with spin–orbit coupling rest on a further run, with no atom moved. All the others leave it out.", "The hull is built from a list of measured and predicted phases of these elements, in the same method. Most of those were relaxed by a learned potential and then loosely by DFT, which in a few left the potential's cell as it was.", "In our tests the cohesive energies of 22 transition metals missed by 0.4 eV per atom on average, and a compound carries its elements' errors in proportion.", "The states at the Fermi level are averaged over about 0.1 eV.", "A label such as Cu1 counts that element's sites, in the structure's order.", "The formation energy is relative to fcc Cu, fcc Au and diamond Ge.", "Our list of phases has no other structure of this formula, so none was compared."], "structure": {"cell": {"a": 12.915, "b": 5.24, "c": 4.531, "beta": 102.02}, "sites": [["Cu", "4g", 0, 0.2402, 0], ["Cu", "4i", 0.1664, 0, 0.2738], ["Cu", "8j", 0.1625, 0.2467, 0.7782], ["Au", "4i", 0.3381, 0, 0.7194], ["Ge", "2c", 0, 0, 0.5]], "relaxed_in": "r²SCAN", "before_relaxation": {"source": "a calculated one from the Alexandria database", "space_group": "C2/m", "cell": {"a": 13.091, "b": 5.303, "c": 4.586, "beta": 101.75}, "sites": [["Cu", "4g", 0, 0.2431, 0], ["Cu", "4i", 0.1661, 0, 0.2738], ["Cu", "8j", 0.1629, 0.2464, 0.7797], ["Au", "4i", 0.3384, 0, 0.7174], ["Ge", "2c", 0, 0, 0.5]]}}, "values": {"formation_energy_eV_per_atom": 0.045, "energy_above_hull_meV_per_atom": 75, "cohesive_energy_eV_per_atom": 3.76, "band_gap_eV": 0.0, "states_at_fermi_level_per_eV_per_atom": 0.31, "unenhanced_sommerfeld_coefficient_mJ_per_K2_per_mol_of_atoms": 0.73, "density_g_per_cm3": 10.8, "volume_Å3_per_atom": 13.63, "magnetic_order": "none", "formation_energy_with_spin_orbit_eV_per_atom": 0.038, "band_gap_with_spin_orbit_eV": 0.0, "states_at_fermi_level_with_spin_orbit_per_eV_per_atom": 0.31, "dimensions_of_bonding": 3, "is_polar": false, "nearest_neighbours_Å": {"Cu–Cu": 2.51, "Cu–Ge": 2.56, "Cu–Au": 2.59}, "neighbours": {"Cu1": "6 Cu at 2.51 to 2.72 Å, 2 Ge at 2.59 Å and 2 Au at 2.59 Å", "Cu2": "1 Ge at 2.57 Å, 8 Cu (4 at 2.58, 2 at 2.63 and 2 at 2.64 Å) and 3 Au (2 at 2.62 and 1 at 2.67 Å) [anticuboctahedron]", "Cu3": "7 Cu at 2.51 to 2.69 Å, 1 Ge at 2.56 Å and 3 Au (1 at 2.61, 1 at 2.64 and 1 at 2.67 Å)", "Au": "11 Cu at 2.59 to 2.67 Å", "Ge": "10 Cu (4 at 2.56, 2 at 2.57 and 4 at 2.59 Å)"}, "shortest_distances_of_other_pairs_Å": {"Au–Ge": 3.62, "Au–Au": 3.76}, "lowest_mixture_of_other_formulas": [{"formula": "Cu3Au", "space_group": "Pm-3m", "share_of_atoms": 0.727, "formation_energy_eV_per_atom": -0.041, "structure_is_from": "the Materials Project"}, {"formula": "Cu", "share_of_atoms": 0.182}, {"formula": "Ge", "share_of_atoms": 0.091}], "energy_above_that_mixture_meV_per_atom": 75}, "notes_on_the_results": {"notes": ["No lower state came from starting with parallel spins."]}, "run_times": {"relaxation_and_ground_state": ["The learned potential PET-MAD, first guess at the structure, which DFT may not use (11 atoms): 12 s on 4 vCPUs (AMD EPYC).", "r²SCAN single point, 2 runs (11 atoms): 9 s (60 k-points, spin-polarised) and 17 s (224 k-points, light settings) on 4 vCPUs.", "r²SCAN single point, 3 runs (11 atoms): from 7 s (224 k-points, spin-polarised, light settings) to 14 s (600 k-points) on 16 vCPUs (Intel Xeon), summing to 35 s.", "r²SCAN relaxation (11 atoms, 280 k-points, 7 steps): 15 s on 16 vCPUs (AMD EPYC).", "r²SCAN single point with band energies (11 atoms, 324 k-points, bands at 418 k-points): 20 s on 16 vCPUs (Intel Xeon).", "r²SCAN single point with density of states (11 atoms, 135 k-points, 1,080-point k-mesh for the density of states): 31 s on 16 vCPUs (Intel Xeon).", "r²SCAN+SOC single point with density of states (11 atoms, 135 k-points, 1,080-point k-mesh for the density of states): 87 s on 16 vCPUs (AMD EPYC).", "Together these used 53 vCPU-minutes."]}}